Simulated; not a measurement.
{"series": "AlH(N(CH3)3)*, on the clean faces of conductors", "what_changes": "the face", "about": "These values are gathered from the members' own records, and the series may have further members that aren't given here. A pair of members is compared in the methods that have both. The methods disagree on it if two put it in opposite orders, each by more than any stated margin, and it's otherwise too close to tell if one is within that margin. Signs are counted likewise. A percentage is null where the mean size is within the margin. Agreement between methods doesn't show that they're right.", "quantities": [{"quantity": "the energy of Al(solid) + 3 CH4(g) + NH3(g) → AlH(N(CH3)3)* + 2.5 H2(g), in eV", "methods_and_checks": ["Plane-wave PAW DFT. rev-vdW-DF2 made the structures and vibrations, from starts that learned potentials proposed, and r²SCAN+rVV10, optB88-vdW and RPBE are single points on those structures. optB88-vdW is close kin to rev-vdW-DF2, so their agreement shows little, and RPBE has no dispersion, so it binds large fragments too weakly. A star marks what is adsorbed. Each fragment is alone in its cell on a clean face, where a film that grows is crowded and rough. Energies are electronic, with no zero-point energy unless they say so. Against 9 binding energies of H, O and small molecules on Ru, Rh and Ir, derived from measurements, the mean absolute error was 0.33 eV (29% of the mean size) in rev-vdW-DF2, 0.49 (43%) in r²SCAN+rVV10, 0.33 (29%) in optB88-vdW and 0.29 (25%) in RPBE. In rev-vdW-DF2, all of them were too strong. RPBE's error is mostly that of NH₃ and two alkanes, which it binds too weakly or not at all. In rev-vdW-DF2, 7 differences between them of over 0.2 eV (0.61 on average) were 25% off, and 100% had the right sign. So rev-vdW-DF2 missed our pass mark (0.2 eV and 25%, with differences under 50% off and 85% right in sign). Trends between faces are barely tested. No measured case had a halogen, a precursor or a large ligand, or was on Mo or a compound. In all 26 whole reactions that were checked against tabulated enthalpies (of metal halides, carbonyls and RuO₄), all four methods put the way from the gaseous precursor to the film too far uphill, by a mean 1.6 to 1.9 eV a molecule (47% to 57% of the mean size). Their spread doesn't show this error, and how it's shared among the steps is unknown."], "members": [{"member": "Al₃Sc(111)", "rev-vdW-DF2": 1.47, "r²SCAN+rVV10": 1.69, "optB88-vdW": 1.32, "RPBE": 2.86}, {"member": "Al₃Ta(110)", "rev-vdW-DF2": 1.85, "r²SCAN+rVV10": 2.06, "optB88-vdW": 1.75, "RPBE": 3.23}, {"member": "Al₃Ti(110)", "rev-vdW-DF2": 1.47, "r²SCAN+rVV10": 1.64, "optB88-vdW": 1.37, "RPBE": 2.84}, {"member": "Co(0001)", "rev-vdW-DF2": 0.54, "r²SCAN+rVV10": 0.91, "optB88-vdW": 0.44, "RPBE": 2.19}, {"member": "CoAl(110)", "rev-vdW-DF2": 0.11, "r²SCAN+rVV10": 0.05, "optB88-vdW": 0.06, "RPBE": 1.59}, {"member": "Cu(111)", "note": "In DFT 1 of its 5 starts didn't stay whole, and the lowest of those became Al(N(CH3)3)* + H*, so this minimum may be a high and short-lived one, whose energy is no guide to how strongly the face binds it.", "rev-vdW-DF2": 1.32, "r²SCAN+rVV10": 1.46, "optB88-vdW": 1.12, "RPBE": 2.8}, {"member": "D0₂₃-ZrAl₃(110)", "rev-vdW-DF2": 1.5, "r²SCAN+rVV10": 1.73, "optB88-vdW": 1.41, "RPBE": 2.84}, {"member": "Ir(111)", "note": "It is 0.73 eV higher in rev-vdW-DF2 in the lowest pose found with no bond past the usual limit.", "rev-vdW-DF2": -0.98, "r²SCAN+rVV10": -1.16, "optB88-vdW": -1.07, "RPBE": 0.65}, {"member": "IrAl(110)", "rev-vdW-DF2": -0.13, "r²SCAN+rVV10": -0.26, "optB88-vdW": -0.16, "RPBE": 1.33}, {"member": "Mo(110)", "rev-vdW-DF2": 0.15, "r²SCAN+rVV10": 0.22, "optB88-vdW": 0.04, "RPBE": 1.58}, {"member": "Ni(111)", "note": "In DFT 2 of its 5 starts didn't stay whole, and the lowest of those became Al(N(CH3)3)* + H*, so this minimum may be a high and short-lived one, whose energy is no guide to how strongly the face binds it.", "rev-vdW-DF2": 0.29, "r²SCAN+rVV10": 0.59, "optB88-vdW": 0.17, "RPBE": 1.95}, {"member": "NiAl(100)", "rev-vdW-DF2": 0.74, "r²SCAN+rVV10": 0.88, "optB88-vdW": 0.6, "RPBE": 2.04}, {"member": "NiAl(110)", "rev-vdW-DF2": 1.13, "r²SCAN+rVV10": 1.23, "optB88-vdW": 0.99, "RPBE": 2.52}, {"member": "Ni₂Al₃(10-11)", "rev-vdW-DF2": 1.38, "r²SCAN+rVV10": 1.6, "optB88-vdW": 1.23, "RPBE": 2.58}, {"member": "Pt(111)", "note": "It has a pose 0.56 eV lower in rev-vdW-DF2 that counts as broken, though its Al–H distance is only 2.26 Å, so its energy depends on where a bond is taken to end. In DFT 2 of its 7 starts didn't stay whole, and the lowest of those became Al(N(CH3)3)* + H*, so this minimum may be a high and short-lived one, whose energy is no guide to how strongly the face binds it.", "rev-vdW-DF2": -0.69, "r²SCAN+rVV10": -0.69, "optB88-vdW": -0.9, "RPBE": 0.99}, {"member": "Rh(111)", "rev-vdW-DF2": -0.54, "r²SCAN+rVV10": -0.57, "optB88-vdW": -0.65, "RPBE": 1.12}, {"member": "RhAl(110)", "rev-vdW-DF2": 0.28, "r²SCAN+rVV10": 0.27, "optB88-vdW": 0.23, "RPBE": 1.76}, {"member": "Ru(0001)", "rev-vdW-DF2": -0.37, "r²SCAN+rVV10": -0.39, "optB88-vdW": -0.45, "RPBE": 1.23}, {"member": "RuAl(100)", "rev-vdW-DF2": 2.2, "r²SCAN+rVV10": 2.56, "optB88-vdW": 2.05, "RPBE": 3.53}, {"member": "RuAl(110)", "rev-vdW-DF2": -0.18, "r²SCAN+rVV10": -0.19, "optB88-vdW": -0.24, "RPBE": 1.3}, {"member": "W(110)", "rev-vdW-DF2": -0.07, "r²SCAN+rVV10": -0.14, "optB88-vdW": -0.15, "RPBE": 1.33}, {"member": "γ-TiAl(110)", "rev-vdW-DF2": 1.33, "r²SCAN+rVV10": 1.46, "optB88-vdW": 1.22, "RPBE": 2.69}, {"member": "η₂-CuAl(001)", "rev-vdW-DF2": 1.3, "r²SCAN+rVV10": 1.54, "optB88-vdW": 1.11, "RPBE": 2.66}, {"member": "θ-CuAl₂(001)", "rev-vdW-DF2": 1.64, "r²SCAN+rVV10": 1.89, "optB88-vdW": 1.5, "RPBE": 2.83}, {"member": "θ-CuAl₂(101)", "rev-vdW-DF2": 1.42, "r²SCAN+rVV10": 1.54, "optB88-vdW": 1.34, "RPBE": 2.77}], "agreement": {"margin": 0.05, "all methods but RPBE": {"on_each_member's_sign": {"agree": 23, "disagree": 0, "too_close_to_tell": 2}, "on_each_pair's_order": {"agree": 281, "disagree": 4, "too_close_to_tell": 15}}, "all methods": {"on_each_member's_sign": {"agree": 16, "disagree": 7, "too_close_to_tell": 2}, "on_each_pair's_order": {"agree": 272, "disagree": 10, "too_close_to_tell": 18}}, "r²SCAN+rVV10 against rev-vdW-DF2": {"on_each_member's_sign": {"agree": 24, "disagree": 0, "too_close_to_tell": 1}, "on_each_pair's_order": {"agree": 282, "disagree": 0, "too_close_to_tell": 18}, "mean_difference": 0.11, "mean_absolute_difference_as_percent_of_the_mean_size": 16.4, "mean_absolute_difference_in_changes_between_members_as_percent_of_their_mean_size": 16.9}, "optB88-vdW against rev-vdW-DF2": {"on_each_member's_sign": {"agree": 24, "disagree": 0, "too_close_to_tell": 1}, "on_each_pair's_order": {"agree": 286, "disagree": 0, "too_close_to_tell": 14}, "mean_difference": -0.113, "mean_absolute_difference_as_percent_of_the_mean_size": 12.3, "mean_absolute_difference_in_changes_between_members_as_percent_of_their_mean_size": 5.1}, "RPBE against rev-vdW-DF2": {"on_each_member's_sign": {"agree": 18, "disagree": 7}, "on_each_pair's_order": {"agree": 275, "disagree": 3, "too_close_to_tell": 22}, "mean_difference": 1.44, "mean_absolute_difference_as_percent_of_the_mean_size": 156.2, "mean_absolute_difference_in_changes_between_members_as_percent_of_their_mean_size": 15.3}}}]}